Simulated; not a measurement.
{"formula": "K2Sm2IrO7", "space_group": "R-3c", "property": "electric field gradients and quadrupole couplings", "method": {"name": "r²SCAN", "program": "our DFT code", "known_error": "These runs use our DFT code's usual PAW data, as the ground state did."}, "notes": ["The gradients are for atoms at rest. Vzz is the tensor's principal value of largest size. A coupling is the size of eQVzz/h, for the isotope's tabulated quadrupole moment Q (Stone, IAEA, INDC(NDS)-0833, 2021). A site's number counts its element's sites in the structure's order.", "Spin–orbit coupling is left out, which can move the gradients at and beside Ir. In our tests it moved some heavy elements' by next to nothing, and Bi's in Bi₂Se₃ by over half.", "The gradients are those of the magnetic state, whose order, uneven filling of the orbitals or slight distortion can give a site a gradient or an asymmetry that the structure's symmetry forbids. Where it makes a site's atoms differ, the largest is given. An NQR line leaves out the hyperfine field of that order, which would split it.", "The gradient at Ir depends on how its open d shell is filled, which spin–orbit coupling, left out here, can change. In our tests on four salts of Fe with nearly degenerate d orbitals, the splittings were mostly 1.6 to 3 times too large.", "Any hyperfine field from the 4f moments of Sm is left out.", "The remaining notes are on the crystal's structure and ground state.", "Sm is calculated as trivalent, with its 4f electrons held in the core, so their moment and levels are left out. Its PAW file is pslibrary's, regenerated with an added f projector that was set by agreement with VASP.", "Sm's empty 4f level may really lie below the conduction band, and narrow the gap.", "The ground state's values with spin–orbit coupling are our DFT code's without it, plus the changes that VASP finds in r²SCAN, since our DFT code can't add it with our PAW files that hold 4f electrons in the core.", "The magnetic orders were compared without spin–orbit coupling, which is strong on Ir, and can change which is lowest.", "r²SCAN can choose the wrong magnetic order, or give one to a crystal that really has none."], "caution": "The crystal's structure or ground state is in some doubt; see the notes after the results.", "values": {"sites": {"K": {"Vzz_1e21_V_per_m2": -3.61, "asymmetry": 0.0, "isotope": "39K", "quadrupole_coupling_size_MHz": 5.27, "highest_NQR_line_MHz": 2.64}, "Sm": {"Vzz_1e21_V_per_m2": null}, "Ir": {"Vzz_1e21_V_per_m2": 7.46, "asymmetry": 0.03, "Vzz_axis": "along c", "isotope": "191Ir", "quadrupole_coupling_size_MHz": 147, "highest_NQR_line_MHz": 73.6}, "O1": {"Vzz_1e21_V_per_m2": -3.01, "asymmetry": 0.02, "isotope": "17O", "quadrupole_coupling_size_MHz": 1.86, "highest_NQR_line_MHz": 0.559}, "O2": {"Vzz_1e21_V_per_m2": 6.67, "asymmetry": 0.16, "isotope": "17O", "quadrupole_coupling_size_MHz": 4.13, "highest_NQR_line_MHz": 1.23}}}, "structure": {"cell": {"a": 5.635, "c": 37.738}, "sites": [["K", "12c", 0, 0, 0.0869], ["Sm", "12c", 0, 0, 0.191], ["Ir", "6b", 0, 0, 0], ["O", "6a", 0, 0, 0.25], ["O", "36f", 0.0121, 0.4226, 0.1938]], "relaxed_in": "r²SCAN", "starting_structure": "a calculated one from the Materials Project"}, "ground_state": {"method": "r²SCAN", "program": "our DFT code", "energy_above_hull_meV_per_atom": 0, "magnetic_order_without_4f_moments": "antiferromagnetic"}, "notes_on_the_results": {"notes": ["In 10²¹ V/m², Vzz comes out as −13.6 (asymmetry 0.03) at Sm. That isn't given as a value, since the 4f electrons are frozen as a round shell, which leaves out their own gradient.", "Among the atoms of Ir, Vzz lies along 2 different directions.", "By Löwdin's projections in our DFT code, Ir's d orbitals hold 6.56 electrons, and dxy + dx²−y² − (dxz + dyz)/2 − dz² is −0.10, with z along the axis of Vzz. These counts move charge from anions to cations, so they compare only between sites with like neighbours, and to about 0.03 electron. A positive imbalance makes Vzz more positive, but uneven p orbitals, which aren't counted, often outweigh it.", "The gradient at Ir is less sure than the known error says.", "The remaining notes are on the crystal's structure and ground state.", "Without a U, the gap in r²SCAN of a compound with moments on an open d shell can be several times too narrow."]}, "run_times": {"this_property": ["Our DFT code, r²SCAN single point with electric field gradients (48 atoms, 72 k-points, spin-polarised): 1.8 min on 16 vCPUs (Intel Xeon).", "Our DFT code, r²SCAN single point (48 atoms, 72 k-points, spin-polarised): 1.8 min on 16 vCPUs (AMD EPYC).", "Together these used 57 vCPU-minutes."]}}